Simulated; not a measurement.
{"kind": "a ferroelectric domain wall's energy and its barrier to moving", "material": "AlN", "phase": "wurtzite (P6₃mc), whose non-polar parent has flat hexagonal layers. That phase is assumed, and needn't be the stable one, nor switch in practice", "condition": "a bulk crystal strained across its polar axis, by +1% in both directions, with c relaxed, as in a film", "wall": "180° wall on (10-10), the zigzag inversion boundary IDB*", "method": "Plane-wave PAW DFT at 0 K, with no applied field and no zero-point energy, in our DFT code, whose builds are named with the runs below. The main method is r²SCAN+rVV10, on whose forces the structures were relaxed. The periodic cell has 36 sites and two walls, and is 24 Å long. Its first two vectors are the single domain's, and its third was free, under that domain's own stress, so that the energies are enthalpies. The two domains were joined at a plane and relaxed, from 3 starts. The learned potential PET-MAD then relaxed 15 shaken or shifted copies of one wall, and found no other low form that passed our tests. The step is a climbing elastic band of 7 images, on which one wall moves by 2.71 Å to its next like place, everywhere at once. PET-MAD relaxed 4 starting paths, and DFT 1 of them, with steps that the potential proposed. All that was done again in r²SCAN and PBEsol, each from its own relaxed crystal. The values in LDA and HSE06 are single points on the main method's structures, stretched to each one's own lattice, which tend to agree better than separate relaxations would. Our DFT code's energies are on a 4×6×1 k-mesh through Γ, where the relaxations had it shifted, at a cutoff of 540 eV (510 in HSE06). Its search for lower electronic states was on for each of those points, which were closed shells, without spin. A real wall moves far more easily, by small nuclei and with the help of heat.", "numerical_checks": "In a few early wurtzites and PbTiO₃, VASP's wall energies and barriers on the same structures lay within 3% of these. In 19 walls a search three times as wide changed no energy by over 0.1%, and lowered no barrier by over 3.4 mJ/m² (7%). In short cells of 17 wurtzites and PbTiO₃ the RPA's wall energies lay 3 to 14% over r²SCAN's, and its barriers within 9%. In AgI, CuI and CuBr its energies were 25 to 290% higher, and its barriers up to 41%. In nine fluorites its energies lay within 3%, but for the Pbca wall's, which were about 10 mJ/m² (35 to 71%) lower, and its barriers were up to 54% higher. In longer cells GaN's values moved by under 1%, and the energy and barrier of PbTiO₃'s 90° wall by 1.5 and 11%.", "series": ["The 180° wall on (10-10), the zigzag inversion boundary IDB*, in bulk AlN that is strained across its polar axis, changing the biaxial strain"], "lab_check": "No measured barrier or binding energy was found, nor any directly measured wall energy, so those are unchecked. The main method met five of six marks on walls' structure and gap, which were set beforehand. At GaN's (10-10) wall one domain's Ga layers lie 7.5 pm along c from the other's N layers, against a measured 8 ± 1 (7% less), and the wall expands by 4.7 pm, against 0 ± 4, which is the miss (1.7% of the planes' spacing; Labat et al., doi:10.1021/acsnano.5b03857). That plane is lower than (11-20), as is seen. The gap there is unchanged within 0.4%, where luminescence suggests a fall of 0.55% (arXiv:1607.04036). That met its mark only barely, so small changes of a gap shouldn't be trusted. In GaN with 31% Sc, the steps between facing columns are 2% larger for the metals, and 15% smaller for N, than those imaged in a film that its authors modelled at that share (arXiv:2312.08645).", "wall_energy_mJ_per_m2": {"r²SCAN+rVV10": 244.4, "r²SCAN": 233.3, "PBEsol": 239.3, "LDA": 252.4, "HSE06": 236.7}, "barrier_to_one_step_mJ_per_m2": {"r²SCAN+rVV10": 482.1, "r²SCAN": 482.3, "PBEsol": 438.9, "LDA": 462.1, "HSE06": 476.1}, "agreement": "The methods agree on the sign of the wall's energy, and span 8% of the largest value. The methods agree on the sign of the barrier, and span 9% of the largest value.", "frame": "The wall lies in the xy plane, with the domain A above it and B below, and a step moves it upwards, so that B grows. From the non-polar parent, A's cations are shifted against its anions towards +x, and B's towards −x, and at a 90° wall both towards +z as well. A row is a line of atoms along x.", "in_r²SCAN+rVV10": {"single_domain": {"lattice_Å": {"a": 3.135, "c": 4.944}, "tensile_stress_GPa": {"a": 4.7, "c": 0.0}, "change_of_polarisation_as_the_wall_passes_by_Berry_phases_µC_per_cm2": 260.3}, "expansion_across_the_wall_pm": 3, "offset_of_A's_cation_lattice_from_B's_along_x_and_y_pm": [67, 0], "rows_across_the_wall": {"columns": "element, height above the wall (Å), shift along x (Å) from the middle of its three anions in the basal plane and the two along c", "rows": ["Al -4.5 -0.571", "Al -3.6 -0.575", "Al -1.8 -0.572", "Al -0.9 -0.464", "Al 0.9 0.464", "Al 1.8 0.572", "Al 3.6 0.575", "Al 4.5 0.570", "Al 6.3 0.572"]}, "bonds_and_charges": {"about": "An ion's neighbours are the counter-ions within 1.27 times the mean of its three shortest bonds.", "in_a_domain": {"Al": {"ions_by_number_of_neighbours": {"4": 2}, "shortest_mean_longest_bond_Å": [1.898, 1.899, 1.901], "least_and_most_Bader_charge": [2.5, 2.5]}, "N": {"least_and_most_Bader_charge": [-2.5, -2.5]}}, "within_2.9_Å_of_the_wall": {"Al": {"ions_by_number_of_neighbours": {"4": 4}, "shortest_mean_longest_bond_Å": [1.882, 1.894, 1.925], "least_and_most_Bader_charge": [2.5, 2.5]}, "N": {"least_and_most_Bader_charge": [-2.51, -2.5]}}, "the_same_at_the_top_of_the_step": {"Al": {"ions_by_number_of_neighbours": {"4": 5}, "shortest_mean_longest_bond_Å": [1.85, 1.909, 2.347], "least_and_most_Bader_charge": [2.49, 2.5]}, "N": {"least_and_most_Bader_charge": [-2.51, -2.48]}}}, "step": {"wall's_area_in_the_cell_Å2": 15.5, "images'_energies_meV": [0, 129, 372, 466, 399, 428, 466, 230, 0], "share_of_the_step's_dipole_by_formal_charges": [0.0, 0.09, 0.21, 0.32, 0.45, 0.59, 0.68, 0.86, 1.0], "furthest_move": "Al, by 0.65 Å", "order": "The cell's 2 moving rows go one after another.", "field_that_would_tilt_every_image_below_the_start_to_first_order_MV_per_cm": 26.0}}, "in_r²SCAN": {"lattice_Å": {"a": 3.138, "c": 4.951}, "tensile_stress_GPa": {"a": 4.7, "c": 0.0}, "change_of_polarisation_as_the_wall_passes_by_Berry_phases_µC_per_cm2": 260.1}, "in_PBEsol": {"lattice_Å": {"a": 3.144, "c": 4.952}, "tensile_stress_GPa": {"a": 4.3, "c": 0.0}, "change_of_polarisation_as_the_wall_passes_by_Berry_phases_µC_per_cm2": 257.5}, "band_edges": {"about": "On the k-mesh, with the potentials lined up in the middles of the domains.", "r²SCAN+rVV10": {"gap_of_a_single_domain_eV": 4.679, "gap_of_the_cell_with_walls_eV": 4.564, "shifts_of_its_valence_and_conduction_edges_eV": [0.08, -0.03]}, "HSE06": {"gap_of_a_single_domain_eV": 5.414, "gap_of_the_cell_with_walls_eV": 5.301, "shifts_of_its_valence_and_conduction_edges_eV": [0.08, -0.03]}}, "structure_in_r²SCAN+rVV10": {"about": "The atoms within 5.5 Å of the plane where the domains were joined, in Å.", "cell": [[4.944, 0.0, 0.0], [0.0, 3.135, 0.0], [-0.001, 1.568, 24.497]], "atoms": ["Al -0.427 1.567 -4.533", "N 2.616 1.567 -4.536", "Al 2.042 0.000 -3.636", "N 0.144 0.000 -3.630", "Al -0.430 0.000 -1.814", "N 2.622 0.000 -1.824", "Al 2.058 1.568 -0.944", "N 0.134 1.567 -0.938", "Al 0.232 1.568 0.955", "N 2.157 1.568 0.949", "Al 2.721 3.135 1.824", "N -0.331 3.135 1.835", "Al 0.249 3.135 3.647", "N 2.147 3.135 3.641", "Al 2.717 1.568 4.544", "N -0.325 1.568 4.546"]}, "run_times": ["r²SCAN+rVV10 relaxation of the unit cell in our DFT code, with starts or steps proposed by the learned potential PET-MAD, and its Berry phases, 2 runs (4 atoms): 26 to 30 s each on 8 vCPUs (AMD EPYC).", "r²SCAN+rVV10 relaxations and elastic bands of a clean wall in our DFT code, with starts or steps proposed by the learned potential PET-MAD (36 atoms): 222 s on 8 vCPUs (AMD EPYC).", "r²SCAN+rVV10 single points in our DFT code, with a search for lower electronic states (36 atoms): 24 s on 8 vCPUs (AMD EPYC).", "LDA relaxation of the unit cell in our DFT code, with starts or steps proposed by the learned potential PET-MAD, and its Berry phases, 2 runs (4 atoms): 17 s each on 8 vCPUs (AMD EPYC).", "LDA single points in our DFT code, with a search for lower electronic states (36 atoms): 16 s on 8 vCPUs (AMD EPYC).", "HSE06 relaxation of the unit cell in our DFT code, with starts or steps proposed by the learned potential PET-MAD, 2 runs (4 atoms): 19 to 21 s each on 8 vCPUs (AMD EPYC).", "HSE06 single points in our DFT code, with a search for lower electronic states (36 atoms): 23 s on one H200.", "r²SCAN relaxation of the unit cell in our DFT code, with starts or steps proposed by the learned potential PET-MAD, and its Berry phases, 2 runs (4 atoms): 22 to 35 s each on 8 vCPUs (AMD EPYC).", "r²SCAN relaxations and elastic bands of a clean wall in our DFT code, with starts or steps proposed by the learned potential PET-MAD (36 atoms): 339 s on 8 vCPUs (AMD EPYC).", "r²SCAN single points in our DFT code, with a search for lower electronic states (36 atoms): 19 s on 8 vCPUs (AMD EPYC).", "PBEsol relaxation of the unit cell in our DFT code, with starts or steps proposed by the learned potential PET-MAD, and its Berry phases, 2 runs (4 atoms): 20 to 24 s each on 8 vCPUs (AMD EPYC).", "PBEsol relaxations and elastic bands of a clean wall in our DFT code, with starts or steps proposed by the learned potential PET-MAD (36 atoms): 164 s on 8 vCPUs (AMD EPYC).", "PBEsol single points in our DFT code, with a search for lower electronic states (36 atoms): 22 s on 8 vCPUs (AMD EPYC)."]}